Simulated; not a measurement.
{"material": "amorphous Y₀.₇Al₀.₃O₁.₂₉N₀.₁₄ on 4H-SiC", "family": "amorphous insulators on GaN and silicon carbide", "design": {"channel": "4H-SiC", "host": "Y", "guest": "Al", "share": 0.3, "nitrogen": 0.1}, "what": "one periodic stack of amorphous Y₀.₇Al₀.₃O₁.₂₉N₀.₁₄ and 4H-SiC(0001), with two interfaces", "formula": "Al12Y29C120H24N7O63Si120", "method": "Quenched from the melt with the learned potential PET-MAD, and partly relaxed in r²SCAN with the channel's inner planes held. The barriers use this stack's line-up, HSE06 edges for the channel, and dielectric-dependent PBE0 edges for the vibrating glass. The channel is two mirrored halves, whose backs are capped with hydrogen and face each other across a gap.", "check_against_measurements": {"summary": "Barriers for holes were compared with 18 photoemission values from three groups, mostly of simple oxides on GaN. A change of insulator within one group's values was 0.63 eV off, against 1.03 eV for predicting no change, but among the metal oxides alone it was hardly better than predicting no change. Barriers for electrons failed the same check (1.6 eV off, no better than no change), and oxynitrides, the interface's own dipole and the other properties are unchecked.", "properties": {"barrier for holes": {"bar": "missed, with an error in a change of 0.63 eV, where 0.5 was allowed and predicting no change gives 1.03", "least_change_taken_as_resolved": "0.65 eV"}}, "failed": {"barrier for electrons": "an error in a change of 1.63 eV, against a bar of 0.50 and 1.60 for predicting no change"}}, "known_limit": "Against 12 measured cases on GaN and SiC, ten of this method's conduction edges were within about 0.8 eV, as often high as low. MgO's was about 3 eV too low, and that of an oxide of Al and Ti 1.5 eV too high. So a change in the barrier for electrons between insulators was no better than predicting none.", "caveats": ["By our own rule, a cell is partly crystallised if its cations' strongest Bragg peak is over half a perfect crystal's. Glassy ones have 0.15 to 0.4 of it, and some lie between.", "The hybrid's gaps of these glasses can miss those of real films by about 2 eV either way. Silica's is 9.9 eV against a measured 8.9 (Afanas'ev and Stesmans, 2000), and MgO's barriers on GaN are 2.3 eV for holes and 0.1 for electrons, against a measured 1.2 and 2.8 (Supardan and colleagues, 2019)."], "quench_ps": 13.8, "partly_crystallised": false, "strongest_bragg_peak_of_the_cations": 0.196, "barriers_ev": {"electrons": -0.006, "holes": 1.951}, "r2scan_gap_at_one_k_point_ev": 2.526, "largest_force_left_ev_angstrom": 0.101, "structure_from_learned_potential": {"lattice_angstrom": [[9.228, 5.328, 0.0], [-9.228, 5.328, 0.0], [0.0, 0.0, 46.363]], "sites_fractional": [["Si", 0.9983, 0.4979, 0.5909], ["Si", 0.1669, 0.8403, 0.5923], ["Si", 0.0011, 0.0052, 0.5925], ["Si", 0.1679, 0.336, 0.5894], ["Si", 0.3324, 0.6699, 0.5929], ["Si", 0.3342, 0.1727, 0.591], ["Si", 0.5014, 0.5036, 0.591], ["Si", 0.668, 0.8402, 0.5908], ["Si", 0.4986, 0.0045, 0.5918], ["Si", 0.667, 0.3379, 0.5911], ["Si", 0.8314, 0.6671, 0.592], ["Si", 0.8325, 0.168, 0.5891], ["C", 0.1662, 0.6695, 0.579], ["C", 0.3334, 0.0039, 0.5778], ["C", 0.1671, 0.1693, 0.5772], ["C", 0.3343, 0.505, 0.5782], ["C", 0.4978, 0.836, 0.5786], ["C", 0.5015, 0.3378, 0.5773], ["C", 0.6671, 0.6708, 0.5779], ["C", 0.8344, 0.0028, 0.5768], ["C", 0.6653, 0.1692, 0.5779], ["C", 0.8341, 0.5027, 0.5777], ["C", 0.9986, 0.8359, 0.5788], ["C", 0.0004, 0.3346, 0.5765], ["Si", 0.1669, 0.6674, 0.5374], ["Si", 0.3332, 0.0004, 0.537], ["Si", 0.1665, 0.1667, 0.5367], ["Si", 0.3335, 0.5011, 0.5369], ["Si", 0.499, 0.8336, 0.5372], ["Si", 0.5003, 0.3341, 0.5367], ["Si", 0.667, 0.6674, 0.537], ["Si", 0.8337, 0.0002, 0.5365], ["Si", 0.6659, 0.1669, 0.5368], ["Si", 0.8334, 0.5007, 0.5369], ["Si", 0.9997, 0.8338, 0.5375], ["Si", 0.0001, 0.3334, 0.5362], ["C", 0.1667, 0.5, 0.5233], ["C", 0.3333, 0.8333, 0.5233], ["C", 0.1667, 1.0, 0.5233], ["C", 0.3333, 0.3333, 0.5233], ["C", 0.5, 0.6667, 0.5233], ["C", 0.5, 0.1667, 0.5233], ["C", 0.6667, 0.5, 0.5233], ["C", 0.8333, 0.8333, 0.5233], ["C", 0.6667, 1.0, 0.5233], ["C", 0.8333, 0.3333, 0.5233], ["C", 0.0, 0.6667, 0.5233], ["C", 0.0, 0.1667, 0.5233], ["Si", 0.1667, 0.5, 0.4825], ["Si", 0.3333, 0.8333, 0.4825], ["Si", 0.1667, 1.0, 0.4825], ["Si", 0.3333, 0.3333, 0.4825], ["Si", 0.5, 0.6667, 0.4825], ["Si", 0.5, 0.1667, 0.4825], ["Si", 0.6667, 0.5, 0.4825], ["Si", 0.8333, 0.8333, 0.4825], ["Si", 0.6667, 1.0, 0.4825], ["Si", 0.8333, 0.3333, 0.4825], ["Si", 0.0, 0.6667, 0.4825], ["Si", 0.0, 0.1667, 0.4825], ["C", 0.1667, 0.6667, 0.4689], ["C", 0.3333, 0.0, 0.4689], ["C", 0.1667, 0.1667, 0.4689], ["C", 0.3333, 0.5, 0.4689], ["C", 0.5, 0.8333, 0.4689], ["C", 0.5, 0.3333, 0.4689], ["C", 0.6667, 0.6667, 0.4689], ["C", 0.8333, 0.0, 0.4689], ["C", 0.6667, 0.1667, 0.4689], ["C", 0.8333, 0.5, 0.4689], ["C", 0.0, 0.8333, 0.4689], ["C", 0.0, 0.3333, 0.4689], ["Si", 0.1667, 0.6667, 0.4281], ["Si", 0.3333, 0.0, 0.4281], ["Si", 0.1667, 0.1667, 0.4281], ["Si", 0.3333, 0.5, 0.4281], ["Si", 0.5, 0.8333, 0.4281], ["Si", 0.5, 0.3333, 0.4281], ["Si", 0.6667, 0.6667, 0.4281], ["Si", 0.8333, 0.0, 0.4281], ["Si", 0.6667, 0.1667, 0.4281], ["Si", 0.8333, 0.5, 0.4281], ["Si", 0.0, 0.8333, 0.4281], ["Si", 0.0, 0.3333, 0.4281], ["C", 1.0, 0.5, 0.4147], ["C", 0.1667, 0.8333, 0.4147], ["C", 0.0, 0.0, 0.4147], ["C", 0.1667, 0.3333, 0.4147], ["C", 0.3333, 0.6667, 0.4147], ["C", 0.3333, 0.1667, 0.4147], ["C", 0.5, 0.5, 0.4147], ["C", 0.6667, 0.8333, 0.4147], ["C", 0.5, 1.0, 0.4147], ["C", 0.6667, 0.3333, 0.4147], ["C", 0.8333, 0.6667, 0.4147], ["C", 0.8333, 0.1667, 0.4147], ["Si", 1.0, 0.5, 0.3739], ["Si", 0.1667, 0.8333, 0.3739], ["Si", 0.0, 0.0, 0.3739], ["Si", 0.1667, 0.3333, 0.3739], ["Si", 0.3333, 0.6667, 0.3739], ["Si", 0.3333, 0.1667, 0.3739], ["Si", 0.5, 0.5, 0.3739], ["Si", 0.6667, 0.8333, 0.3739], ["Si", 0.5, 1.0, 0.3739], ["Si", 0.6667, 0.3333, 0.3739], ["Si", 0.8333, 0.6667, 0.3739], ["Si", 0.8333, 0.1667, 0.3739], ["C", 0.1667, 0.6667, 0.3602], ["C", 0.3333, 0.0, 0.3602], ["C", 0.1667, 0.1667, 0.3602], ["C", 0.3333, 0.5, 0.3602], ["C", 0.5, 0.8333, 0.3602], ["C", 0.5, 0.3333, 0.3602], ["C", 0.6667, 0.6667, 0.3602], ["C", 0.8333, 0.0, 0.3602], ["C", 0.6667, 0.1667, 0.3602], ["C", 0.8333, 0.5, 0.3602], ["C", 0.0, 0.8333, 0.3602], ["C", 0.0, 0.3333, 0.3602], ["H", 0.1667, 0.6667, 0.3372], ["H", 0.3333, 0.0, 0.3372], ["H", 0.1667, 0.1667, 0.3372], ["H", 0.3333, 0.5, 0.3372], ["H", 0.5, 0.8333, 0.3372], ["H", 0.5, 0.3333, 0.3372], ["H", 0.6667, 0.6667, 0.3372], ["H", 0.8333, 0.0, 0.3372], ["H", 0.6667, 0.1667, 0.3372], ["H", 0.8333, 0.5, 0.3372], ["H", 0.0, 0.8333, 0.3372], ["H", 0.0, 0.3333, 0.3372], ["Si", 0.9963, 0.5012, 0.9986], ["Si", 0.1598, 0.8311, 0.9984], ["Si", 0.999, 0.0061, 0.9991], ["Si", 0.1698, 0.3403, 0.0003], ["Si", 0.3315, 0.6665, 0.0012], ["Si", 0.3293, 0.1701, 0.9996], ["Si", 0.5021, 0.5019, 0.0002], ["Si", 0.6634, 0.8336, 0.0014], ["Si", 0.4923, 0.9939, 0.0007], ["Si", 0.6581, 0.3248, 0.9987], ["Si", 0.8335, 0.6711, 0.9998], ["Si", 0.8287, 0.1664, 0.0012], ["C", 0.1636, 0.6659, 0.0129], ["C", 0.3278, 0.0001, 0.0126], ["C", 0.1647, 0.1706, 0.0135], ["C", 0.3357, 0.503, 0.0144], ["C", 0.4968, 0.8318, 0.0147], ["C", 0.4982, 0.3337, 0.0133], ["C", 0.6669, 0.6684, 0.0136], ["C", 0.8308, 0.0002, 0.0138], ["C", 0.6606, 0.1626, 0.014], ["C", 0.8283, 0.4983, 0.0121], ["C", 0.9985, 0.8374, 0.0132], ["C", 0.9987, 0.3357, 0.0127], ["Si", 0.1658, 0.6664, 0.054], ["Si", 0.3319, 0.9999, 0.0538], ["Si", 0.1663, 0.1672, 0.0542], ["Si", 0.3339, 0.5003, 0.0547], ["Si", 0.4995, 0.8331, 0.0549], ["Si", 0.4998, 0.3333, 0.0541], ["Si", 0.667, 0.6668, 0.0544], ["Si", 0.8332, 1.0, 0.0544], ["Si", 0.6654, 0.166, 0.0544], ["Si", 0.8324, 0.4995, 0.0536], ["Si", 0.0, 0.8344, 0.0539], ["Si", 1.0, 0.3342, 0.054], ["C", 0.1667, 0.5, 0.0678], ["C", 0.3333, 0.8333, 0.0678], ["C", 0.1667, 1.0, 0.0678], ["C", 0.3333, 0.3333, 0.0678], ["C", 0.5, 0.6667, 0.0678], ["C", 0.5, 0.1667, 0.0678], ["C", 0.6667, 0.5, 0.0678], ["C", 0.8333, 0.8333, 0.0678], ["C", 0.6667, 1.0, 0.0678], ["C", 0.8333, 0.3333, 0.0678], ["C", 0.0, 0.6667, 0.0678], ["C", 0.0, 0.1667, 0.0678], ["Si", 0.1667, 0.5, 0.1086], ["Si", 0.3333, 0.8333, 0.1086], ["Si", 0.1667, 1.0, 0.1086], ["Si", 0.3333, 0.3333, 0.1086], ["Si", 0.5, 0.6667, 0.1086], ["Si", 0.5, 0.1667, 0.1086], ["Si", 0.6667, 0.5, 0.1086], ["Si", 0.8333, 0.8333, 0.1086], ["Si", 0.6667, 1.0, 0.1086], ["Si", 0.8333, 0.3333, 0.1086], ["Si", 0.0, 0.6667, 0.1086], ["Si", 0.0, 0.1667, 0.1086], ["C", 0.1667, 0.6667, 0.1222], ["C", 0.3333, 0.0, 0.1222], ["C", 0.1667, 0.1667, 0.1222], ["C", 0.3333, 0.5, 0.1222], ["C", 0.5, 0.8333, 0.1222], ["C", 0.5, 0.3333, 0.1222], ["C", 0.6667, 0.6667, 0.1222], ["C", 0.8333, 0.0, 0.1222], ["C", 0.6667, 0.1667, 0.1222], ["C", 0.8333, 0.5, 0.1222], ["C", 0.0, 0.8333, 0.1222], ["C", 0.0, 0.3333, 0.1222], ["Si", 0.1667, 0.6667, 0.1629], ["Si", 0.3333, 0.0, 0.1629], ["Si", 0.1667, 0.1667, 0.1629], ["Si", 0.3333, 0.5, 0.1629], ["Si", 0.5, 0.8333, 0.1629], ["Si", 0.5, 0.3333, 0.1629], ["Si", 0.6667, 0.6667, 0.1629], ["Si", 0.8333, 0.0, 0.1629], ["Si", 0.6667, 0.1667, 0.1629], ["Si", 0.8333, 0.5, 0.1629], ["Si", 0.0, 0.8333, 0.1629], ["Si", 0.0, 0.3333, 0.1629], ["C", 1.0, 0.5, 0.1764], ["C", 0.1667, 0.8333, 0.1764], ["C", 0.0, 0.0, 0.1764], ["C", 0.1667, 0.3333, 0.1764], ["C", 0.3333, 0.6667, 0.1764], ["C", 0.3333, 0.1667, 0.1764], ["C", 0.5, 0.5, 0.1764], ["C", 0.6667, 0.8333, 0.1764], ["C", 0.5, 1.0, 0.1764], ["C", 0.6667, 0.3333, 0.1764], ["C", 0.8333, 0.6667, 0.1764], ["C", 0.8333, 0.1667, 0.1764], ["Si", 1.0, 0.5, 0.2172], ["Si", 0.1667, 0.8333, 0.2172], ["Si", 0.0, 0.0, 0.2172], ["Si", 0.1667, 0.3333, 0.2172], ["Si", 0.3333, 0.6667, 0.2172], ["Si", 0.3333, 0.1667, 0.2172], ["Si", 0.5, 0.5, 0.2172], ["Si", 0.6667, 0.8333, 0.2172], ["Si", 0.5, 1.0, 0.2172], ["Si", 0.6667, 0.3333, 0.2172], ["Si", 0.8333, 0.6667, 0.2172], ["Si", 0.8333, 0.1667, 0.2172], ["C", 0.1667, 0.6667, 0.2308], ["C", 0.3333, 0.0, 0.2308], ["C", 0.1667, 0.1667, 0.2308], ["C", 0.3333, 0.5, 0.2308], ["C", 0.5, 0.8333, 0.2308], ["C", 0.5, 0.3333, 0.2308], ["C", 0.6667, 0.6667, 0.2308], ["C", 0.8333, 0.0, 0.2308], ["C", 0.6667, 0.1667, 0.2308], ["C", 0.8333, 0.5, 0.2308], ["C", 0.0, 0.8333, 0.2308], ["C", 0.0, 0.3333, 0.2308], ["H", 0.1667, 0.6667, 0.2539], ["H", 0.3333, 0.0, 0.2539], ["H", 0.1667, 0.1667, 0.2539], ["H", 0.3333, 0.5, 0.2539], ["H", 0.5, 0.8333, 0.2539], ["H", 0.5, 0.3333, 0.2539], ["H", 0.6667, 0.6667, 0.2539], ["H", 0.8333, 0.0, 0.2539], ["H", 0.6667, 0.1667, 0.2539], ["H", 0.8333, 0.5, 0.2539], ["H", 0.0, 0.8333, 0.2539], ["H", 0.0, 0.3333, 0.2539], ["O", 0.5925, 0.2223, 0.6797], ["Y", 0.4404, 0.1128, 0.9347], ["O", 0.0518, 0.9357, 0.8639], ["O", 0.4611, 0.2297, 0.7425], ["Y", 0.8541, 0.9552, 0.8622], ["Y", 0.3236, 0.7272, 0.7209], ["O", 0.8854, 0.922, 0.697], ["O", 0.1362, 0.8066, 0.9639], ["Y", 0.609, 0.1515, 0.7252], ["Y", 0.3744, 0.5573, 0.878], ["O", 0.1395, 0.1466, 0.8068], ["N", 0.8709, 0.3295, 0.7244], ["Y", 0.3726, 0.066, 0.6574], ["O", 0.1621, 0.3333, 0.6256], ["Al", 0.8136, 0.8114, 0.7809], ["O", 0.9716, 0.3633, 0.798], ["O", 0.4126, 0.5016, 0.8337], ["Al", 0.7206, 0.4238, 0.8895], ["Al", 0.3603, 0.5183, 0.946], ["O", 0.1847, 0.5126, 0.6935], ["O", 0.9807, 0.2457, 0.6733], ["O", 0.452, 0.6155, 0.7322], ["O", 0.7368, 0.4553, 0.82], ["Al", 0.0028, 0.1823, 0.6401], ["O", 0.6942, 0.5615, 0.7115], ["O", 0.5895, 0.9647, 0.9189], ["Y", 0.8843, 0.2001, 0.7641], ["O", 0.8094, 0.5178, 0.9224], ["O", 0.13, 0.0037, 0.7359], ["O", 0.6518, 0.833, 0.9657], ["N", 0.9445, 0.1941, 0.908], ["Y", 0.4774, 0.4242, 0.7242], ["O", 0.3377, 0.4147, 0.7737], ["Y", 0.0979, 0.6243, 0.8704], ["O", 0.3257, 0.1785, 0.9645], ["O", 0.3083, 0.8351, 0.6777], ["Y", 0.4465, 0.9398, 0.7915], ["O", 0.4141, 0.3679, 0.6809], ["O", 0.9943, 0.4822, 0.6261], ["O", 0.4994, 0.5022, 0.6264], ["Y", 0.8164, 0.0051, 0.9355], ["O", 0.8955, 0.5397, 0.6753], ["Al", 0.0621, 0.8968, 0.9004], ["O", 0.0578, 0.7337, 0.9087], ["Y", 0.8312, 0.8368, 0.6527], ["O", 0.498, 0.0083, 0.6278], ["Y", 0.5305, 0.9259, 0.8728], ["Y", 0.6665, 0.7956, 0.7183], ["Al", 0.9577, 0.292, 0.8744], ["O", 0.2487, 0.9561, 0.7814], ["O", 0.823, 0.1681, 0.9662], ["O", 0.3396, 0.1807, 0.6257], ["Y", 0.8197, 0.3154, 0.9339], ["O", 0.0643, 0.2184, 0.7301], ["O", 0.8432, 0.1749, 0.6248], ["Al", 0.9843, 0.6616, 0.9442], ["O", 0.3282, 0.7396, 0.8775], ["N", 0.1365, 0.4329, 0.8608], ["Y", 0.6853, 0.638, 0.9269], ["O", 0.3642, 0.7197, 0.7747], ["O", 0.8696, 0.405, 0.8764], ["O", 0.5068, 0.5127, 0.9646], ["O", 0.1727, 0.849, 0.6277], ["O", 0.1973, 0.3695, 0.9654], ["Y", 0.9429, 0.5602, 0.799], ["Y", 0.7172, 0.2298, 0.8224], ["O", 0.8466, 0.8485, 0.8189], ["Y", 0.6419, 0.6031, 0.833], ["O", 0.6487, 0.5349, 0.8794], ["O", 0.3466, 0.6666, 0.9652], ["O", 0.6101, 0.2468, 0.9034], ["Y", 0.1193, 0.6647, 0.655], ["O", 0.6715, 0.8561, 0.6259], ["Al", 0.0349, 0.338, 0.7064], ["O", 0.5836, 0.6985, 0.6741], ["Al", 0.9862, 0.0266, 0.7257], ["O", 0.8502, 0.9554, 0.755], ["Al", 0.4404, 0.6073, 0.7709], ["N", 0.6586, 0.124, 0.7772], ["O", 0.8421, 0.6814, 0.9642], ["Y", 0.3299, 0.4807, 0.6569], ["N", 0.556, 0.9214, 0.711], ["Y", 0.2674, 0.1778, 0.7676], ["O", 0.6247, 0.6844, 0.7818], ["O", 0.5125, 0.0341, 0.8339], ["Al", 0.1092, 0.8494, 0.7544], ["Y", 0.5166, 0.8564, 0.6593], ["O", 0.8335, 0.1464, 0.8501], ["O", 0.8748, 0.8623, 0.909], ["Y", 0.8128, 0.3115, 0.6578], ["Y", 0.1869, 0.3703, 0.8178], ["O", 0.6395, 0.2914, 0.964], ["O", 0.3175, 0.4069, 0.9149], ["N", 0.9978, 0.0191, 0.6293], ["O", 0.6248, 0.7913, 0.8616], ["Y", 0.8907, 0.5536, 0.7211], ["O", 0.222, 0.0466, 0.9133], ["N", 0.938, 0.7415, 0.7734], ["O", 0.0805, 0.7102, 0.8296], ["O", 0.3293, 0.667, 0.6298], ["Y", 0.0843, 0.9157, 0.8193], ["Y", 0.1616, 0.2001, 0.9317], ["O", 0.489, 0.6753, 0.9226], ["O", 0.9855, 0.5068, 0.9625], ["O", 0.6729, 0.3453, 0.6265], ["O", 0.8176, 0.659, 0.6277], ["Y", 0.6363, 0.4769, 0.66], ["Al", 0.497, 0.8223, 0.9454], ["O", 0.9981, 0.0282, 0.9642], ["O", 0.1201, 0.7225, 0.7322], ["O", 0.4716, 0.9624, 0.9656]]}, "structure_after_r2scan": {"lattice_angstrom": [[9.228, 5.328, 0.0], [-9.228, 5.328, 0.0], [0.0, 0.0, 46.363]], "sites_fractional": [["Si", 0.9985, 0.4962, 0.5908], ["Si", 0.1672, 0.8374, 0.5925], ["Si", 0.0022, 0.0042, 0.592], ["Si", 0.1676, 0.3336, 0.5892], ["Si", 0.3335, 0.6668, 0.5929], ["Si", 0.3347, 0.1697, 0.591], ["Si", 0.5018, 0.5011, 0.5907], ["Si", 0.6693, 0.8381, 0.5907], ["Si", 0.4996, 0.0011, 0.5917], ["Si", 0.6669, 0.3361, 0.5913], ["Si", 0.8322, 0.6656, 0.5916], ["Si", 0.8326, 0.1663, 0.5888], ["C", 0.1671, 0.6677, 0.5792], ["C", 0.3337, 0.0011, 0.578], ["C", 0.1684, 0.1681, 0.577], ["C", 0.3343, 0.5023, 0.5781], ["C", 0.4989, 0.8335, 0.5786], ["C", 0.5016, 0.3353, 0.5773], ["C", 0.6676, 0.6689, 0.5778], ["C", 0.8345, 0.0013, 0.5766], ["C", 0.6655, 0.1678, 0.5779], ["C", 0.8341, 0.5008, 0.5777], ["C", 0.9997, 0.8343, 0.5788], ["C", 0.0006, 0.333, 0.5764], ["Si", 0.167, 0.6671, 0.5375], ["Si", 0.3332, 1.0, 0.5371], ["Si", 0.1667, 0.1664, 0.5367], ["Si", 0.3336, 0.5007, 0.5369], ["Si", 0.4993, 0.833, 0.5372], ["Si", 0.5004, 0.3336, 0.5368], ["Si", 0.6671, 0.6671, 0.537], ["Si", 0.8337, 0.9999, 0.5365], ["Si", 0.6659, 0.1667, 0.5369], ["Si", 0.8333, 0.5003, 0.5369], ["Si", 0.9999, 0.8335, 0.5374], ["Si", 0.0001, 0.3332, 0.5362], ["C", 0.1667, 0.5, 0.5233], ["C", 0.3333, 0.8333, 0.5233], ["C", 0.1667, 1.0, 0.5233], ["C", 0.3333, 0.3333, 0.5233], ["C", 0.5, 0.6667, 0.5233], ["C", 0.5, 0.1667, 0.5233], ["C", 0.6667, 0.5, 0.5233], ["C", 0.8333, 0.8333, 0.5233], ["C", 0.6667, 1.0, 0.5233], ["C", 0.8333, 0.3333, 0.5233], ["C", 0.0, 0.6667, 0.5233], ["C", 0.0, 0.1667, 0.5233], ["Si", 0.1667, 0.5, 0.4825], ["Si", 0.3333, 0.8333, 0.4825], ["Si", 0.1667, 1.0, 0.4825], ["Si", 0.3333, 0.3333, 0.4825], ["Si", 0.5, 0.6667, 0.4825], ["Si", 0.5, 0.1667, 0.4825], ["Si", 0.6667, 0.5, 0.4825], ["Si", 0.8333, 0.8333, 0.4825], ["Si", 0.6667, 1.0, 0.4825], ["Si", 0.8333, 0.3333, 0.4825], ["Si", 0.0, 0.6667, 0.4825], ["Si", 0.0, 0.1667, 0.4825], ["C", 0.1667, 0.6667, 0.4689], ["C", 0.3333, 0.0, 0.4689], ["C", 0.1667, 0.1667, 0.4689], ["C", 0.3333, 0.5, 0.4689], ["C", 0.5, 0.8333, 0.4689], ["C", 0.5, 0.3333, 0.4689], ["C", 0.6667, 0.6667, 0.4689], ["C", 0.8333, 0.0, 0.4689], ["C", 0.6667, 0.1667, 0.4689], ["C", 0.8333, 0.5, 0.4689], ["C", 0.0, 0.8333, 0.4689], ["C", 0.0, 0.3333, 0.4689], ["Si", 0.1667, 0.6667, 0.4281], ["Si", 0.3333, 0.0, 0.4281], ["Si", 0.1667, 0.1667, 0.4281], ["Si", 0.3333, 0.5, 0.4281], ["Si", 0.5, 0.8333, 0.4281], ["Si", 0.5, 0.3333, 0.4281], ["Si", 0.6667, 0.6667, 0.4281], ["Si", 0.8333, 0.0, 0.4281], ["Si", 0.6667, 0.1667, 0.4281], ["Si", 0.8333, 0.5, 0.4281], ["Si", 0.0, 0.8333, 0.4281], ["Si", 0.0, 0.3333, 0.4281], ["C", 1.0, 0.5, 0.4147], ["C", 0.1667, 0.8333, 0.4147], ["C", 0.0, 0.0, 0.4147], ["C", 0.1667, 0.3333, 0.4147], ["C", 0.3333, 0.6667, 0.4147], ["C", 0.3333, 0.1667, 0.4147], ["C", 0.5, 0.5, 0.4147], ["C", 0.6667, 0.8333, 0.4147], ["C", 0.5, 1.0, 0.4147], ["C", 0.6667, 0.3333, 0.4147], ["C", 0.8333, 0.6667, 0.4147], ["C", 0.8333, 0.1667, 0.4147], ["Si", 1.0, 0.5, 0.3739], ["Si", 0.1667, 0.8333, 0.3739], ["Si", 0.0, 0.0, 0.3739], ["Si", 0.1667, 0.3333, 0.3739], ["Si", 0.3333, 0.6667, 0.3739], ["Si", 0.3333, 0.1667, 0.3739], ["Si", 0.5, 0.5, 0.3739], ["Si", 0.6667, 0.8333, 0.3739], ["Si", 0.5, 1.0, 0.3739], ["Si", 0.6667, 0.3333, 0.3739], ["Si", 0.8333, 0.6667, 0.3739], ["Si", 0.8333, 0.1667, 0.3739], ["C", 0.1667, 0.6667, 0.3602], ["C", 0.3333, 0.0, 0.3602], ["C", 0.1667, 0.1667, 0.3602], ["C", 0.3333, 0.5, 0.3602], ["C", 0.5, 0.8333, 0.3602], ["C", 0.5, 0.3333, 0.3602], ["C", 0.6667, 0.6667, 0.3602], ["C", 0.8333, 0.0, 0.3602], ["C", 0.6667, 0.1667, 0.3602], ["C", 0.8333, 0.5, 0.3602], ["C", 0.0, 0.8333, 0.3602], ["C", 0.0, 0.3333, 0.3602], ["H", 0.1667, 0.6667, 0.3372], ["H", 0.3333, 0.0, 0.3372], ["H", 0.1667, 0.1667, 0.3372], ["H", 0.3333, 0.5, 0.3372], ["H", 0.5, 0.8333, 0.3372], ["H", 0.5, 0.3333, 0.3372], ["H", 0.6667, 0.6667, 0.3372], ["H", 0.8333, 0.0, 0.3372], ["H", 0.6667, 0.1667, 0.3372], ["H", 0.8333, 0.5, 0.3372], ["H", 0.0, 0.8333, 0.3372], ["H", 0.0, 0.3333, 0.3372], ["Si", 0.998, 0.4985, 0.9989], ["Si", 0.1612, 0.8286, 0.9984], ["Si", 0.0007, 0.0033, 0.9994], ["Si", 0.1714, 0.3381, 0.0001], ["Si", 0.3332, 0.6643, 0.001], ["Si", 0.3312, 0.1677, 0.9996], ["Si", 0.5037, 0.4997, 0.0005], ["Si", 0.6652, 0.8312, 0.0015], ["Si", 0.4944, 0.9917, 0.0006], ["Si", 0.6602, 0.3234, 0.9988], ["Si", 0.8349, 0.668, 0.9997], ["Si", 0.8296, 0.163, 0.0012], ["C", 0.1655, 0.664, 0.0128], ["C", 0.3295, 0.9977, 0.0124], ["C", 0.1663, 0.1687, 0.0134], ["C", 0.3368, 0.501, 0.0142], ["C", 0.4983, 0.8298, 0.0145], ["C", 0.4997, 0.3318, 0.0133], ["C", 0.6686, 0.6663, 0.0136], ["C", 0.8324, 0.998, 0.0139], ["C", 0.6622, 0.1607, 0.0139], ["C", 0.8301, 0.4964, 0.0122], ["C", 0.9996, 0.8349, 0.0131], ["C", 0.9999, 0.3331, 0.0125], ["Si", 0.1662, 0.6661, 0.0539], ["Si", 0.3322, 0.9995, 0.0537], ["Si", 0.1666, 0.167, 0.0541], ["Si", 0.334, 0.5001, 0.0546], ["Si", 0.4996, 0.8328, 0.0548], ["Si", 0.5001, 0.333, 0.0541], ["Si", 0.6673, 0.6665, 0.0544], ["Si", 0.8333, 0.9994, 0.0544], ["Si", 0.6654, 0.1655, 0.0543], ["Si", 0.8324, 0.499, 0.0536], ["Si", 0.0001, 0.834, 0.0539], ["Si", 0.0002, 0.3337, 0.0539], ["C", 0.1667, 0.5, 0.0678], ["C", 0.3333, 0.8333, 0.0678], ["C", 0.1667, 1.0, 0.0678], ["C", 0.3333, 0.3333, 0.0678], ["C", 0.5, 0.6667, 0.0678], ["C", 0.5, 0.1667, 0.0678], ["C", 0.6667, 0.5, 0.0678], ["C", 0.8333, 0.8333, 0.0678], ["C", 0.6667, 1.0, 0.0678], ["C", 0.8333, 0.3333, 0.0678], ["C", 0.0, 0.6667, 0.0678], ["C", 0.0, 0.1667, 0.0678], ["Si", 0.1667, 0.5, 0.1086], ["Si", 0.3333, 0.8333, 0.1086], ["Si", 0.1667, 1.0, 0.1086], ["Si", 0.3333, 0.3333, 0.1086], ["Si", 0.5, 0.6667, 0.1086], ["Si", 0.5, 0.1667, 0.1086], ["Si", 0.6667, 0.5, 0.1086], ["Si", 0.8333, 0.8333, 0.1086], ["Si", 0.6667, 1.0, 0.1086], ["Si", 0.8333, 0.3333, 0.1086], ["Si", 0.0, 0.6667, 0.1086], ["Si", 0.0, 0.1667, 0.1086], ["C", 0.1667, 0.6667, 0.1222], ["C", 0.3333, 0.0, 0.1222], ["C", 0.1667, 0.1667, 0.1222], ["C", 0.3333, 0.5, 0.1222], ["C", 0.5, 0.8333, 0.1222], ["C", 0.5, 0.3333, 0.1222], ["C", 0.6667, 0.6667, 0.1222], ["C", 0.8333, 0.0, 0.1222], ["C", 0.6667, 0.1667, 0.1222], ["C", 0.8333, 0.5, 0.1222], ["C", 0.0, 0.8333, 0.1222], ["C", 0.0, 0.3333, 0.1222], ["Si", 0.1667, 0.6667, 0.1629], ["Si", 0.3333, 0.0, 0.1629], ["Si", 0.1667, 0.1667, 0.1629], ["Si", 0.3333, 0.5, 0.1629], ["Si", 0.5, 0.8333, 0.1629], ["Si", 0.5, 0.3333, 0.1629], ["Si", 0.6667, 0.6667, 0.1629], ["Si", 0.8333, 0.0, 0.1629], ["Si", 0.6667, 0.1667, 0.1629], ["Si", 0.8333, 0.5, 0.1629], ["Si", 0.0, 0.8333, 0.1629], ["Si", 0.0, 0.3333, 0.1629], ["C", 1.0, 0.5, 0.1764], ["C", 0.1667, 0.8333, 0.1764], ["C", 0.0, 0.0, 0.1764], ["C", 0.1667, 0.3333, 0.1764], ["C", 0.3333, 0.6667, 0.1764], ["C", 0.3333, 0.1667, 0.1764], ["C", 0.5, 0.5, 0.1764], ["C", 0.6667, 0.8333, 0.1764], ["C", 0.5, 1.0, 0.1764], ["C", 0.6667, 0.3333, 0.1764], ["C", 0.8333, 0.6667, 0.1764], ["C", 0.8333, 0.1667, 0.1764], ["Si", 1.0, 0.5, 0.2172], ["Si", 0.1667, 0.8333, 0.2172], ["Si", 0.0, 0.0, 0.2172], ["Si", 0.1667, 0.3333, 0.2172], ["Si", 0.3333, 0.6667, 0.2172], ["Si", 0.3333, 0.1667, 0.2172], ["Si", 0.5, 0.5, 0.2172], ["Si", 0.6667, 0.8333, 0.2172], ["Si", 0.5, 1.0, 0.2172], ["Si", 0.6667, 0.3333, 0.2172], ["Si", 0.8333, 0.6667, 0.2172], ["Si", 0.8333, 0.1667, 0.2172], ["C", 0.1667, 0.6667, 0.2308], ["C", 0.3333, 0.0, 0.2308], ["C", 0.1667, 0.1667, 0.2308], ["C", 0.3333, 0.5, 0.2308], ["C", 0.5, 0.8333, 0.2308], ["C", 0.5, 0.3333, 0.2308], ["C", 0.6667, 0.6667, 0.2308], ["C", 0.8333, 0.0, 0.2308], ["C", 0.6667, 0.1667, 0.2308], ["C", 0.8333, 0.5, 0.2308], ["C", 0.0, 0.8333, 0.2308], ["C", 0.0, 0.3333, 0.2308], ["H", 0.1667, 0.6667, 0.2539], ["H", 0.3333, 0.0, 0.2539], ["H", 0.1667, 0.1667, 0.2539], ["H", 0.3333, 0.5, 0.2539], ["H", 0.5, 0.8333, 0.2539], ["H", 0.5, 0.3333, 0.2539], ["H", 0.6667, 0.6667, 0.2539], ["H", 0.8333, 0.0, 0.2539], ["H", 0.6667, 0.1667, 0.2539], ["H", 0.8333, 0.5, 0.2539], ["H", 0.0, 0.8333, 0.2539], ["H", 0.0, 0.3333, 0.2539], ["O", 0.5968, 0.1936, 0.6798], ["Y", 0.4459, 0.1105, 0.9351], ["O", 0.0566, 0.9139, 0.864], ["O", 0.4707, 0.2088, 0.7414], ["Y", 0.8573, 0.9303, 0.8615], ["Y", 0.3306, 0.7078, 0.7206], ["O", 0.8978, 0.8976, 0.698], ["O", 0.1375, 0.8031, 0.9639], ["Y", 0.6178, 0.1321, 0.7252], ["Y", 0.3827, 0.5395, 0.8773], ["O", 0.1529, 0.1245, 0.808], ["N", 0.8768, 0.3191, 0.7262], ["Y", 0.3782, 0.0602, 0.6571], ["O", 0.1601, 0.3295, 0.6254], ["Al", 0.8202, 0.7846, 0.7804], ["O", 0.9766, 0.3367, 0.7985], ["O", 0.4177, 0.4816, 0.8324], ["Al", 0.7283, 0.4138, 0.8893], ["Al", 0.3643, 0.5134, 0.9461], ["O", 0.1878, 0.4947, 0.6934], ["O", 0.9727, 0.2319, 0.6734], ["O", 0.4565, 0.5936, 0.7319], ["O", 0.7418, 0.4319, 0.8188], ["Al", 0.0013, 0.1786, 0.6398], ["O", 0.6916, 0.5407, 0.7122], ["O", 0.5947, 0.9556, 0.9184], ["Y", 0.8898, 0.1776, 0.7642], ["O", 0.8182, 0.5137, 0.9214], ["O", 0.1393, 0.9886, 0.7386], ["O", 0.6549, 0.8284, 0.9657], ["N", 0.9532, 0.1913, 0.9099], ["Y", 0.4728, 0.3976, 0.7235], ["O", 0.3482, 0.387, 0.7721], ["Y", 0.103, 0.6061, 0.8711], ["O", 0.3289, 0.1743, 0.9645], ["O", 0.3168, 0.8249, 0.6779], ["Y", 0.4569, 0.9107, 0.7924], ["O", 0.4189, 0.3558, 0.6793], ["O", 0.9945, 0.4805, 0.6259], ["O", 0.5002, 0.4987, 0.6259], ["Y", 0.8223, 0.9974, 0.9357], ["O", 0.8984, 0.5337, 0.6758], ["Al", 0.0689, 0.8851, 0.901], ["O", 0.0695, 0.7242, 0.909], ["Y", 0.8425, 0.838, 0.6525], ["O", 0.4996, 0.0001, 0.6276], ["Y", 0.5352, 0.9059, 0.8731], ["Y", 0.6728, 0.7718, 0.7182], ["Al", 0.9624, 0.2748, 0.875], ["O", 0.2587, 0.9273, 0.7821], ["O", 0.822, 0.1585, 0.9662], ["O", 0.3399, 0.1738, 0.6258], ["Y", 0.8255, 0.3086, 0.9347], ["O", 0.0598, 0.1956, 0.7285], ["O", 0.8435, 0.1724, 0.6244], ["Al", 0.9893, 0.6559, 0.9445], ["O", 0.3333, 0.7189, 0.8755], ["N", 0.1417, 0.4118, 0.8606], ["Y", 0.6869, 0.6258, 0.9275], ["O", 0.3683, 0.69, 0.7754], ["O", 0.8739, 0.3897, 0.8755], ["O", 0.5105, 0.5099, 0.9648], ["O", 0.1724, 0.8429, 0.6281], ["O", 0.2004, 0.366, 0.965], ["Y", 0.949, 0.5344, 0.7985], ["Y", 0.7241, 0.2082, 0.8229], ["O", 0.8534, 0.8214, 0.8185], ["Y", 0.6467, 0.58, 0.8321], ["O", 0.6527, 0.5198, 0.8783], ["O", 0.3504, 0.6629, 0.9648], ["O", 0.6172, 0.2404, 0.904], ["Y", 0.1241, 0.6593, 0.655], ["O", 0.6763, 0.8519, 0.626], ["Al", 0.0344, 0.3218, 0.7066], ["O", 0.5954, 0.6881, 0.6734], ["Al", 0.9943, 0.0066, 0.7268], ["O", 0.8565, 0.9319, 0.7555], ["Al", 0.4465, 0.5806, 0.7706], ["N", 0.6652, 0.1006, 0.7778], ["O", 0.8436, 0.674, 0.9639], ["Y", 0.33, 0.4692, 0.6562], ["N", 0.5643, 0.9011, 0.7115], ["Y", 0.2893, 0.1542, 0.7702], ["O", 0.6313, 0.6586, 0.7813], ["O", 0.5192, 0.0134, 0.8339], ["Al", 0.1184, 0.8285, 0.7548], ["Y", 0.5241, 0.8508, 0.6594], ["O", 0.8389, 0.1243, 0.8513], ["O", 0.8799, 0.8501, 0.9089], ["Y", 0.8125, 0.3071, 0.6573], ["Y", 0.1909, 0.3464, 0.8183], ["O", 0.6439, 0.2917, 0.9639], ["O", 0.3294, 0.3992, 0.9153], ["N", 0.0011, 0.0186, 0.6287], ["O", 0.6284, 0.771, 0.8604], ["Y", 0.8938, 0.5422, 0.7217], ["O", 0.2265, 0.04, 0.9129], ["N", 0.9423, 0.7135, 0.7718], ["O", 0.0824, 0.6841, 0.8296], ["O", 0.3317, 0.6604, 0.6297], ["Y", 0.0913, 0.8917, 0.82], ["Y", 0.167, 0.194, 0.9321], ["O", 0.4929, 0.6693, 0.9221], ["O", 0.9887, 0.5018, 0.9627], ["O", 0.6718, 0.3432, 0.6269], ["O", 0.821, 0.6587, 0.6274], ["Y", 0.6432, 0.4849, 0.6595], ["Al", 0.5021, 0.8174, 0.9455], ["O", 0.0012, 0.0228, 0.9643], ["O", 0.1304, 0.707, 0.7314], ["O", 0.4759, 0.9596, 0.9652]]}, "definitions": "The barrier for holes is the channel's valence edge less the insulator's, and that for electrons is the insulator's conduction edge less the channel's. By our own rule, the glass's valence edge passes over one filled level for every 20 anions, which in oxides usually puts it 0.2 to 0.7 eV under the highest, and with nitrogen can put it further. Its conduction edge passes over up to as many empty levels that are spread over fewer than ten atoms.", "run_times": ["r²SCAN and HSE06 on the channel's crystal (8 atoms): 8 s on 16 vCPUs (Intel Xeon).", "melt, quench and vibrations of the glass with PET-MAD, 6 runs (107 atoms): 1,390 to 1,645 s each on 4 vCPUs (AMD EPYC).", "r²SCAN relaxation of the glass in the DFT code, 6 runs (107 atoms): 167 to 929 s each on 16 vCPUs (Intel Xeon).", "levels of the glass in the DFT code, once with HSE06 and twice with dielectric-dependent PBE0, 6 runs (107 atoms): 273 to 462 s each on 16 vCPUs (Intel Xeon).", "melt and quench of the insulator on the channel with PET-MAD, 10 runs (279 atoms): 945 to 4,989 s each on 16 vCPUs (AMD EPYC).", "r²SCAN relaxation of the stack in the DFT code, 10 runs (375 atoms): 290 to 683 s each on 16 vCPUs (Intel Xeon)."]}